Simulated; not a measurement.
{"formula": "Zn2TeSe", "space_group": "I-42d", "property": "point defect", "of": {"defect": "Te on Se's site"}, "method": {"name": "HSE06 supercell at one k-point, with the atoms held where r²SCAN+rVV10 left them after a search in PBEsol, and corrected for its size", "program": "VASP 6.6.1, with our DFT code for the band gap and the permittivities, and pydefect 0.10.1 for the correction", "known_error": "This sort of defect wasn't checked systematically, but donors' levels deeper than 0.1 eV were 0.3 eV from measured ones on average, and anion vacancies' 0.5 eV."}, "notes": ["Charges from +2 to −2 were calculated, in a supercell of 48 atoms whose images lie 11.0 Å apart. There, at one mean-value k-point, away from Γ, VASP relaxed twelve defect structures with PBEsol, and then, with r²SCAN+rVV10, the best at each charge that the defect held. A relaxation stops, often at its first step in the second functional, once it is predicted to gain under 4 meV more in the first or 8 meV in the second, and that gain is counted. One that runs out of steps may have up to 50 meV left. The size correction (after Kumagai and Oba) uses a static permittivity of 10.0.", "An electron that might trap itself beside it wasn't sought. Only the nearest neighbours are listed, so longer bonds may be left out.", "The remaining notes are on the crystal's structure and ground state.", "The gap in r²SCAN+rVV10 is typically 20 to 30% too narrow, by our tests.", "With spin–orbit coupling a gap in r²SCAN+rVV10 is usually too narrow, so it needn't be nearer the real one than the gap without."], "values": {"host_band_gap_eV": 2.28, "stable_charges": [0], "transition_levels": []}, "structure": {"cell": {"a": 5.861, "c": 11.712}, "sites": [["Zn", "8d", 0.274, 0.25, 0.125], ["Te", "4a", 0, 0, 0], ["Se", "4b", 0, 0, 0.5]], "relaxed_in": "r²SCAN+rVV10", "starting_structure": "a calculated one from the Alexandria database"}, "ground_state": {"method": "r²SCAN+rVV10", "program": "our DFT code", "energy_above_hull_meV_per_atom": 14, "magnetic_order": "none"}, "notes_on_the_results": {"notes": ["VASP then ran HSE06 on one of the defect's structures and on the perfect cell, with the atoms held. Those are the states that were stable in r²SCAN or might become so, and the hybrid hasn't tested any other charge. The valence-band top is the perfect cell's highest level, moved by r²SCAN's step from its k-point to the true top, and the gap of 2.3 eV is HSE06's by our DFT code. These values leave out spin–orbit coupling, which narrows the ground state's gap by 0.19 eV.", "The defect is neutral at every Fermi level, with no level found in the gap. No positive state was found to be stable in the gap. No negative state was found to be stable in the gap.", "Counting from the valence-band top, the study from r²SCAN+rVV10's energies, in the same gap, has no level in the gap.", "At a charge of 0, it has 4 Zn at 2.59 Å, where Se had 4 Zn at 2.46 Å.", "The remaining notes are on the crystal's structure and ground state.", "An estimate puts this formula's other structure higher. It rests on a stored DFT result in our DFT code's r²SCAN, shifted by a fit to the scale of our DFT code's r²SCAN+rVV10. Only the shift depends on a structure that a learned potential relaxed."]}, "run_times": {"this_property": ["Our DFT code, r²SCAN single point, 2 runs (8 atoms): 8 s (75 k-points) and 12 s (200 k-points) on 4 vCPUs (AMD EPYC).", "Our DFT code, r²SCAN single point with band energies, 3 runs (8 atoms): from 9 s (75 k-points, bands at 13 k-points) to 35 s (75 k-points, bands at 49 k-points) on 4 vCPUs, summing to 61 s.", "Our DFT code, HSE06 single point with band energies (8 atoms, 75 k-points, bands at 1 k-point): 37 s on 16 vCPUs (AMD EPYC).", "Our DFT code, r²SCAN DFPT Γ-point phonons, permittivity and Born charges with their ground state (8 atoms, 75 k-points, 7×7×7 k-mesh for the density and further k-points of its own for the field's response): 44 s on 16 vCPUs (AMD EPYC).", "pydefect, finite-size charge corrections, 10 runs: 2 to 4 s each on 4 vCPUs (Intel Xeon), summing to 30 s.", "Its runs, timed or not, include those on the perfect crystal, and the semilocal search for the defect's structures."]}}